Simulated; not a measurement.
{"formula": "YCuOTe", "space_group": "P4/nmm", "property": "orbital make-up of the electronic states", "method": {"name": "r²SCAN, with Löwdin's projections of the states", "program": "our DFT code", "known_error": "In our tests on 61 crystals, our DFT code and VASP agreed within 0.05 eV on a centre and 1 point on a share nine times in ten, but another choice of orbitals often changes a share by 10 to 60% of itself, and typically moves a centre by 0.1 eV, or by 0.3 for an early metal's d and 0.7 for a metal's p."}, "notes": ["Our DFT code projects the states on free atoms' orbitals, made orthogonal by Löwdin's method, and our own script averages over energy, so counts and shares are approximate.", "A shell's centre is the mean energy of the middle 80% of its filled states, over all its element's atoms, and its marks are the means around their 10% and 90% points. Its count includes its share of the bonds, so a formally empty shell has one too.", "What a shell has below the lowest energy that is counted, as in the 2s bands of N, O and F, is left out, so its count can be short.", "Energies are from the valence-band top, and states are counted down to −12 eV, or −17 for Te 5s. A shell may have gaps between its marks, so its centre is a mean and needn't be a level. Weight in a distant band can pull a mark far out, and the centre too.", "The shares of the highest filled and the lowest empty state are means over any states that are degenerate with them. Those within 0.3 eV can differ, since a flatter band nearby can outweigh that state.", "The rest of the states lies in shells that aren't named, such as most elements' outer s, or in no orbital, as between the atoms. Most metals' empty p shells aren't projected on, so their neighbours' counts and shares take in part of that weight.", "The d shell of Y is wide enough to take in part of the neighbours' states, so its weight in the filled states can be too high.", "These states are calculated without spin–orbit coupling, which would split Te 5p.", "The remaining notes are on the crystal's structure and ground state.", "r²SCAN puts Cu's and Ag's filled d levels too high, so such a compound's gap is typically 0.6 to 1.1 eV too narrow, and can close.", "With spin–orbit coupling a gap in r²SCAN is usually too narrow, so it needn't be nearer the real one than the gap without."], "values": {"filled_shells": {"Y 4d": {"electrons_per_atom": 1.4, "centre_eV": -4.78, "lower_mark_eV": -6.9, "upper_mark_eV": -1.9}, "Cu 3d": {"electrons_per_atom": 9.9, "centre_eV": -2.52, "lower_mark_eV": -3.8, "upper_mark_eV": -1.3}, "O 2p": {"electrons_per_atom": 4.9, "centre_eV": -4.66, "lower_mark_eV": -5.8, "upper_mark_eV": -3.5}, "Te 5s": {"electrons_per_atom": 1.7, "centre_eV": -11.91, "lower_mark_eV": -12.5, "upper_mark_eV": -8.7}, "Te 5p": {"electrons_per_atom": 4.8, "centre_eV": -3.42, "lower_mark_eV": -5.7, "upper_mark_eV": -0.8}}, "shares_within_0.3_eV_of_the_valence_band_top_percent": {"Te 5p": 60, "Cu 3d": 28, "Y 4d": 7, "O 2p": 2, "the rest": 2}, "shares_within_0.3_eV_of_the_conduction_band_bottom_percent": {"Y 4d": 53, "Cu 3d": 4, "O 2p": 3, "Te 5s": 2, "Te 5p": 2, "the rest": 36}, "shares_of_the_highest_filled_state_percent": {"Te 5p": 62, "Cu 3d": 27, "Y 4d": 6, "O 2p": 4, "the rest": 1}, "shares_of_the_lowest_empty_state_percent": {"Y 4d": 60, "Cu 3d": 4, "O 2p": 4, "Te 5s": 3, "the rest": 28}}, "structure": {"origin_choice": 2, "cell": {"a": 3.982, "c": 9.391}, "sites": [["Y", "2c", 0.25, 0.25, 0.3862], ["Cu", "2a", 0.75, 0.25, 0], ["O", "2b", 0.75, 0.25, 0.5], ["Te", "2c", 0.25, 0.25, 0.8141]], "relaxed_in": "r²SCAN", "starting_structure": "a calculated one from the Open Quantum Materials Database"}, "ground_state": {"method": "r²SCAN", "program": "our DFT code", "energy_above_hull_meV_per_atom": 43, "magnetic_order": "none"}, "run_times": {"this_property": ["Our DFT code, r²SCAN single point with density of states (8 atoms, 147 k-points, 1,176-point k-mesh for the density of states): 10 s on 16 vCPUs (AMD EPYC)."]}}